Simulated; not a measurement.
{"formula": "Y5CoTe4", "space_group": "I4/m", "property": "orbital make-up of the electronic states", "method": {"name": "r²SCAN+rVV10, with Löwdin's projections of the states", "program": "our DFT code", "known_error": "In our tests on 61 crystals, our DFT code and VASP agreed within 0.05 eV on a centre and 1 point on a share nine times in ten, but another choice of orbitals often changes a share by 10 to 60% of itself, and typically moves a centre by 0.1 eV, or by 0.3 for an early metal's d and 0.7 for a metal's p."}, "notes": ["Our DFT code projects the states on free atoms' orbitals, made orthogonal by Löwdin's method, and our own script averages over energy, so counts and shares are approximate.", "A shell's centre is the mean energy of the middle 80% of its filled states, over all its element's atoms, and its marks are the means around their 10% and 90% points. Its count includes its share of the bonds, so a formally empty shell has one too.", "Energies are from the valence-band top, and states are counted down to −12 eV, or −17 for Y 4d, Te 5s and Te 5p. A shell may have gaps between its marks, so its centre is a mean and needn't be a level. Weight in a distant band can pull a mark far out, and the centre too.", "The shares of the highest filled and the lowest empty state are means over any states that are degenerate with them. Those within 0.3 eV can differ, since a flatter band nearby can outweigh that state.", "The rest of the states lies in shells that aren't named, such as most elements' outer s, or in no orbital, as between the atoms. Most metals' empty p shells aren't projected on, so their neighbours' counts and shares take in part of that weight.", "The d shell of Y is wide enough to take in part of the neighbours' states, so its weight in the filled states can be too high.", "These states are calculated without spin–orbit coupling, which would split Te 5p.", "The remaining notes are on the crystal's structure and ground state.", "r²SCAN+rVV10 can choose the wrong magnetic order, or give one to a crystal that really has none."], "caution": "The crystal's structure or ground state is in some doubt; see the notes after the results.", "values": {"filled_shells": {"Y 4d": {"electrons_per_atom": 2.1, "centre_eV": -2.4, "lower_mark_eV": null, "upper_mark_eV": -0.3}, "Co 3d": {"electrons_per_atom": 7.8, "centre_eV": -1.67, "lower_mark_eV": -2.3, "upper_mark_eV": -0.9}, "Te 5s": {"electrons_per_atom": 1.7, "centre_eV": -12.07, "lower_mark_eV": -12.5, "upper_mark_eV": -11.6}, "Te 5p": {"electrons_per_atom": 4.6, "centre_eV": -3.71, "lower_mark_eV": -5.0, "upper_mark_eV": -2.5}}, "shares_within_0.3_eV_of_the_valence_band_top_percent": {"Y 4d": 72, "Te 5p": 6, "Co 3d": 5, "the rest": 17}, "shares_within_0.3_eV_of_the_conduction_band_bottom_percent": {"Y 4d": 68, "Co 3d": 13, "Te 5p": 6, "Te 5s": 1, "the rest": 13}, "shares_of_the_highest_filled_state_percent": {"Y 4d": 72, "Te 5p": 6, "Co 3d": 5, "the rest": 17}, "shares_of_the_lowest_empty_state_percent": {"Y 4d": 75, "Te 5p": 20, "the rest": 5}}, "structure": {"cell": {"a": 9.651, "c": 6.088}, "sites": [["Y", "2a", 0, 0, 0], ["Y", "8h", 0.2475, 0.4113, 0], ["Co", "2b", 0, 0, 0.5], ["Te", "8h", 0.0902, 0.6911, 0]], "relaxed_in": "r²SCAN+rVV10", "starting_structure": "a calculated one from the Alexandria database"}, "ground_state": {"method": "r²SCAN+rVV10", "program": "our DFT code", "energy_above_hull_meV_per_atom": 41, "magnetic_order": "antiferromagnetic"}, "notes_on_the_results": {"notes": ["Part of Y 4d lies far down, among the s bands, which pull its lower mark down to −7.2 eV, so that isn't given as a value.", "The remaining notes are on the crystal's structure and ground state.", "The ground state's band edges weren't searched for again with spin–orbit coupling, so its gap with that may be too wide.", "Calculated moments can open a gap as narrow as this crystal's in one that is really a metal, as r²SCAN's do in TaSe₂, though a real gap may also be wider."]}, "run_times": {"this_property": ["Our DFT code, r²SCAN+rVV10 single point with density of states (20 atoms, 60 k-points, 384-point k-mesh for the density of states, spin-polarised): 3.6 min on 16 vCPUs (AMD EPYC)."]}}